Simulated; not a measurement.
{"formula": "AgTaO3", "space_group": "R3c", "property": "an insulator's gap by self-consistent GW, with excitons in the screening", "method": {"name": "QSGW with the vertex, starting from the crystal as relaxed in r²SCAN", "program": "VASP 6.6.1; our DFT code", "as_run": ["QSGW with the vertex, by VASP on top of our DFT code's G₀W₀, on the structure that r²SCAN relaxed in our DFT code, without spin–orbit coupling or phonons. Starting from HSE06, the levels and orbitals are iterated in both G and the screening, first plainly and then with the attraction between electrons and holes in the screening."], "by_quantity": ["band gap, least direct gap: QSGW with the vertex"], "in_general": "Quasiparticle self-consistent GW, with a vertex that adds the attraction between electrons and holes to its screening, and so removes most of plain QSGW's excess. A like method missed measured gaps by 0.3 eV on average over 101 crystals (Großmann and colleagues, 2025). Spin–orbit coupling and phonons, which both narrow gaps, are left out. Our DFT code calculates the first step and VASP the further cycles. Our own scripts extrapolate the first step in plane waves and k-points, add the cycles' change, corrected for their coarse mesh, and interpolate onto denser bands.", "caveats": ["The vertex's step is from 8 k-points, with 34 filled bands and 36 empty ones. The numerical error is about ±0.22 eV, its largest part from the vertex's bands and cycles."]}, "notes": ["QSGW with the vertex, by VASP on top of our DFT code's G₀W₀, on the structure that r²SCAN relaxed in our DFT code, without spin–orbit coupling or phonons. Starting from HSE06, the levels and orbitals are iterated in both G and the screening, first plainly and then with the attraction between electrons and holes in the screening.", "The attraction between electrons and holes makes the electrons screen more strongly, and that is what narrows the gap."], "structure": {"cell": {"a": 5.522, "c": 13.766}, "sites": [["Ag", "6a", 0, 0, 0], ["Ta", "6a", 0, 0, 0.2511], ["O", "18b", -0.0006, 0.4417, 0.4982]], "relaxed_in": "r²SCAN", "starting_structure": "a measured one from the Crystallography Open Database"}, "values": {"band_gap_by_QSGW_with_the_vertex_in_eV": 4.18, "least_direct_gap_by_QSGW_with_the_vertex_in_eV": 4.22}, "notes_on_the_results": {"notes": ["Band gap by QSGW with the vertex: 4.18 eV, indirect, from a point near k = (0.5, 0, 0) to the zone-boundary point k = (0, 0.5, 1). The least direct gap is 4.22 eV, at the zone-boundary point k = (0, 0.5, 1). Other k-points, in another valley or along a flat band, lie so near an edge in energy that whether the gap is direct is too close to tell. Taken at face value, the valence band is 0.05 eV lower at the zone-boundary point k = (0, 0.5, 1) than at a point near k = (0.5, 0, 0), and the conduction band is 0.04 eV higher at a point near k = (0, 0.33, 0.67) than at the zone-boundary point k = (0, 0.5, 1). Here k is in the reciprocal axes of the conventional cell.", "Between the two edge states HSE06 gives a gap of 3.45 eV, one step of GW from it gives 3.97, QSGW gives 4.58 and QSGW with the vertex gives 4.18.", "Spin–orbit coupling narrows r²SCAN's gap by 0.06 eV, which isn't included."], "on_the_method": {"uncertainty_of_the_calculation": {"band gap": "0.22 eV"}}}, "run_times": {"this_calculation": ["Our DFT code, G₀W₀@HSE06 quasiparticle energies with their ground state (10 atoms, 16 k-points, 325 bands, 100 eV screening cutoff): 19 s on 4 vCPUs (AMD EPYC).", "Our DFT code, G₀W₀@HSE06 quasiparticle energies with their ground state (10 atoms, 4×4×4 k-mesh, 325 bands, 100 eV screening cutoff): 38 s on 16 vCPUs (Intel Xeon).", "Our DFT code, G₀W₀@r²SCAN quasiparticle energies with their ground state, 4 runs (10 atoms, 4 k-points): from 4 s (325 bands, 100 eV screening cutoff) to 17 s (1,218 bands, 260 eV screening cutoff) on 4 vCPUs (AMD EPYC), summing to 37 s.", "Our DFT code, r²SCAN single point with band energies, 2 runs (10 atoms, 4×4×4 k-mesh): 4 s (bands at 7 k-points) and 6 s (bands at 2 k-points) on 4 vCPUs (AMD EPYC).", "Our DFT code, r²SCAN+SOC single point with band energies (10 atoms, 4×4×4 k-mesh, with a search for the band edges over many further k-points): 14 s on 16 vCPUs (AMD EPYC)."]}}